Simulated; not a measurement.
{"formula": "Ag2PdAlF6", "space_group": "P-1", "property": "band gap and magnetic moments under pressure", "method": {"name": "r²SCAN, from cells of slightly less and more volume with the shape and atoms relaxed, at 0 K", "program": "dft", "known_error": "In our tests of r²SCAN on nine mostly stiff crystals without moments, the gap's dE/d ln V was on average 1.0 eV from the measured one and its dE/dP 7 meV per GPa, though a soft crystal's error per GPa can be many times that, and those tests say nothing of a magnet's slopes."}, "notes": ["The remaining notes are on the crystal's structure and ground state.", "r²SCAN can choose the wrong magnetic order, or give one to a crystal that really has none."], "caution": "Some of these results are doubtful; see the notes after them.", "values": {"gap_slope_with_pressure_meV_per_GPa": 7.6, "gap_slope_with_log_volume_eV": -0.52, "least_direct_gap_slope_with_log_volume_eV": -0.84, "log_moment_slope_with_log_volume": 0.05, "hydrostatic_bulk_modulus_GPa": 68.3}, "structure": {"cell": {"a": 5.101, "b": 5.279, "c": 5.475, "alpha": 65.44, "beta": 73.57, "gamma": 88.71}, "sites": [["Ag", "2i", 0.1974, 0.8092, 0.4822], ["Pd", "1a", 0, 0, 0], ["Al", "1e", 0.5, 0.5, 0], ["F", "2i", 0.2471, 0.38, 0.8864], ["F", "2i", 0.2519, 0.4306, 0.3302], ["F", "2i", 0.4041, 0.8567, 0.8419]], "relaxed_in": "r²SCAN", "starting_structure": "a calculated one from the Alexandria database"}, "ground_state": {"method": "r²SCAN", "program": "dft", "energy_above_hull_meV_per_atom": 60, "band_gap_eV": 1.37, "magnetic_order": "antiferromagnetic"}, "notes_on_the_results": {"notes": ["With 2% less and more volume (steps of 0.02 in ln V), and the shape and atoms relaxed, in the same magnetic order, the pressure changes by +1.45 and −1.28 GPa, which is a bulk modulus of 68.3 GPa. Each 1% of volume changes a by 0.07%, b by 0.28% and c by 0.63%, and the angles too.", "The r²SCAN gap changes by +11 meV when squeezed and by −10 meV when stretched, so dE/d ln V is −0.52 eV and dE/dP is 7.6 meV per GPa.", "The least direct gap changes by +17 meV when squeezed and by −16 meV when stretched, so its dE/d ln V is −0.84 eV and its dE/dP is 12.3 meV per GPa.", "The integral of the spin density's size, which is 0.12 μB per atom, changes by −0.12% when squeezed and by +0.09% when stretched, so d ln m/d ln V is 0.05.", "A slope of under 1 eV in the volume is within the method's error, so even its sign is unsure.", "The remaining notes are on the crystal's structure and ground state.", "Without a U, the gap in r²SCAN of a compound with moments on an open d shell can be several times too narrow."]}, "run_times": {"this_property": ["r²SCAN relaxation in a fixed cell, 11 runs (20 atoms, 160 k-points, spin-polarised): from 38 s (2 steps) to 2.0 min (5 steps) on 16 vCPUs (Intel Xeon), summing to 13 min.", "r²SCAN single point with band energies, 3 runs (20 atoms, 160 k-points, bands at 65 k-points, spin-polarised): 29 to 43 s each on 16 vCPUs (Intel Xeon), summing to 1.7 min.", "Together these used 3.9 vCPU-hours."]}}